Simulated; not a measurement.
{"material": "amorphous Zr₂Al₂O₇", "defect": "S in place of O", "method": "These results are calculated by density functional theory, in the hybrid HSE06 unless a key names another functional. The film is modelled by 6 periodic cells, with no surface, which were chosen from 8 for a low energy and a wide gap. First the learned potential PET-MAD-S 1.6 quenched them from the melt at about 60 K/ps, with springs to keep hot anions from pairing. r²SCAN then aged each by keeping whichever of over 100 local disturbances lowered it, and r²SCAN+rVV10 relaxed it to zero stress. Plain r²SCAN then relaxed its atoms once more. Each site is a random O atom of a cell. The film only relaxes about the defect, and isn't melted or annealed with it, so an impurity that was there during growth may be bonded otherwise. Our plane-wave PAW DFT code relaxed each charge at fixed volume and spin, first in r²SCAN (500 eV) from distorted starts and from the neighbouring charges' structures, and then in HSE06 (450 eV) from the best of those, at Γ. Spin–orbit coupling and zero-point motion are left out. Charged cells have Kumagai and Oba's correction, and vertical levels that of Gake et al., both in our own code, with the film's dielectric constants from perturbation theory in r²SCAN, at Γ in one to three of its cells.", "known_error": "In our tests, mostly on vacancies, H and main-group guests in oxides and nitrides, a site's thermodynamic level in HSE06 moved by 0.05 eV in VASP at the same structures (root mean square), by 0.2 in a cell four times as large, and by 0.2 with 60% more starts, which moved a mean of six sites by 0.1. Most hardly moved, and a few by 1 eV or more. Those starts moved HSE06's vertical levels by 0.4 eV, and formation energies in both HSE06 and r²SCAN by 0.2, apart from two sites in Si₃N₄. Where we compared them, HSE06's gaps of such cells lay from about 1.5 eV under measured ones (SiO₂ and AlN) to about 1 over (Nb₂O₅), so whether a level near an edge is in a real film's gap isn't settled.", "check_against_measurements": "In HSE06, eleven vertical levels in amorphous oxides were 0.9 eV from measured absorption, photoemission and detrapping energies (root mean square), which misses our bar of 0.6, though an absorption also has the attraction that these leave out. The error in a change was 1.2 eV, against 2.1 for predicting none. HSE06's thermodynamic levels in two silicate glasses failed against redox potentials in melts: under 80% of pairs were in order, and changes were worse than predicting none. A melt compensates each charge and these cells don't, and the errors follow the defect's charge, by about 1 eV for each unit.", "definitions": "A level is the Fermi level at which two relaxed charges are equal in energy, whatever barrier lies between them. A vertical level keeps the atoms of its first charge, and has no attraction between electron and hole. Each method's edges are its own highest filled and lowest empty levels of the same cell with nothing added. They can be tail states, and they and the film's own traps can lie on the miscoordinated atoms that a fast quench leaves. U is the level at which a charge gains an electron less that at which it loses one. It is given only at sites where every carrier is on or beside the defect, so its mean needn't be the difference of the mean levels. A carrier counts as spread if under about half of it lies in a sphere of 15 atoms' volume. So small a cell can't hold a shallow, hydrogen-like state. A state with no unpaired electron is spin-restricted. Each method has its own state of each charge, which is the lowest that it found, except that one with a spread carrier has to be 0.7 eV lower to count, and one with a carrier trapped elsewhere 0.5 eV. Charges that weren't tried can be lower, as the film itself can trap further carriers. A bond is any contact within 0.45 Å of the covalent radii's sum that no third atom bridges at over 80°. Formation energies have the Fermi level at the method's own valence edge, and exchange atoms with orthorhombic S₈ and O₂ molecules. They leave out what the glass itself gained, where undoing the defect shows a gain. An atom's spin or share is that in its Voronoi cell.", "charges_tried": ["+2", "+1", "0", "−1"], "site": "1 of 6", "place_angstrom": [1.08, 8.46, 9.91], "bonds_of_the_O_that_was_there_in_r2scan": "Zr at 2.09, Zr at 2.10, Zr at 2.14 Å", "the_host_cells_atoms_by_number_of_bonds_in_r2scan": {"Al": {"4": 6, "5": 12, "6": 2}, "O": {"3": 49, "4": 20, "5": 1}, "Zr": {"5": 1, "6": 5, "7": 11, "8": 3}}, "structure_before_relaxing_made_from_the_r2scan_host": {"lattice_angstrom": [[10.687, 0.014, -0.02], [0.013, 10.925, -0.003], [-0.019, -0.003, 10.468]], "positions_angstrom": {"Al1": [6.76, 8.61, 7.38], "Al2": [6.93, 5.65, 7.02], "Al3": [1.57, 10.05, 5.78], "Al4": [-0.47, 3.11, 3.59], "Al5": [4.49, 10.68, 9.73], "Al6": [6.2, 10.56, 2.06], "Al7": [4.22, 9.47, 6.69], "Al8": [9.28, 9.75, 7.52], "Al9": [1.66, 5.19, 5.63], "Al10": [7.29, 9.53, 4.71], "Al11": [7.59, 9.87, 10.31], "Al12": [4.49, 6.7, 8.56], "Al13": [7.41, 6.09, 4.16], "Al14": [9.52, 4.32, 1.08], "Al15": [3.92, 2.64, 0.07], "Al16": [1.07, 5.98, 2.55], "Al17": [9.47, 0.79, 5.26], "Al18": [6.32, 3.26, 4.87], "Al19": [4.49, 6.58, 5.16], "Al20": [0.92, 8.93, 2.6], "O21": [3.4, 10.61, 5.44], "O22": [5.0, 8.1, 7.64], "O23": [8.96, 2.8, 2.08], "O24": [4.42, 8.3, 1.84], "O25": [9.03, 2.48, 4.87], "O26": [7.28, 6.44, 2.33], "O27": [1.85, 5.67, 0.85], "O28": [8.64, 0.37, 6.73], "O29": [8.76, 5.89, 5.44], "O30": [1.59, 9.46, 4.12], "O31": [7.3, 7.07, 8.02], "O32": [1.84, 4.18, 7.26], "O33": [-0.1, 4.56, 2.58], "O34": [3.35, 9.39, 9.82], "O35": [4.6, 3.74, 5.22], "O36": [5.9, 10.43, 0.28], "O37": [7.5, 9.87, 8.48], "O38": [0.56, 0.66, 5.73], "O39": [7.86, 1.96, 8.69], "O40": [0.34, 3.85, 5.24], "O41": [8.67, 10.65, 4.12], "O42": [4.57, 6.05, 3.49], "O43": [3.37, 0.95, -0.08], "O44": [6.15, 1.55, 5.48], "O45": [7.76, 4.23, 10.83], "O46": [3.23, 2.04, 6.56], "O47": [9.56, 6.17, 0.76], "O48": [4.72, 6.81, 10.28], "O49": [3.39, 5.73, 6.22], "O50": [5.83, 9.82, 3.61], "O51": [10.38, 10.58, 8.75], "O52": [10.85, 1.46, 3.15], "O53": [6.22, 6.38, 5.51], "O54": [2.86, 2.98, 1.46], "O55": [1.32, 1.43, 8.67], "O56": [3.83, 11.28, 2.9], "O57": [-0.14, 3.57, 10.28], "O58": [8.04, 7.96, 3.96], "O59": [2.02, 7.59, 2.29], "O60": [8.65, 0.41, 0.11], "O61": [5.28, 2.63, 3.27], "O62": [5.44, 5.22, 8.05], "O63": [10.5, 7.3, 3.24], "O64": [6.11, 9.84, 6.15], "O65": [4.06, 8.25, 5.14], "O66": [10.73, 9.19, 6.3], "O67": [0.7, 6.62, 6.08], "O68": [2.1, 5.26, 3.86], "O69": [5.67, 2.58, 10.62], "O70": [5.45, 2.52, 7.94], "O71": [8.13, 8.13, -0.07], "O72": [8.28, 4.87, 8.16], "O73": [7.13, 3.94, 6.31], "O74": [0.46, 0.96, 0.63], "O75": [10.11, 9.51, 1.95], "O76": [4.85, 10.79, 8.02], "O77": [7.09, 1.13, 2.26], "O78": [2.7, 6.63, 8.82], "O79": [5.02, 4.55, 1.55], "O80": [10.09, 2.78, 7.62], "O81": [0.17, 5.92, 8.7], "O82": [8.25, 8.75, 6.21], "O83": [7.69, 9.65, 1.75], "O84": [3.33, 3.76, 9.31], "O85": [1.99, 10.05, 1.59], "O86": [2.6, 2.41, 3.89], "O87": [2.4, 9.23, 7.21], "O88": [7.17, 4.32, 3.7], "O89": [9.74, 8.08, 8.17], "Zr90": [3.94, 3.85, 7.23], "Zr91": [2.01, 1.23, 2.18], "Zr92": [6.78, 3.53, 9.09], "Zr93": [1.47, 4.69, 9.6], "Zr94": [6.59, 0.8, 7.35], "Zr95": [9.14, 0.49, 2.08], "Zr96": [9.2, 3.98, 6.33], "Zr97": [3.71, 4.08, 3.12], "Zr98": [3.67, 9.29, 3.45], "Zr99": [9.92, 1.6, 9.38], "Zr100": [9.8, 7.68, 5.22], "Zr101": [2.82, 7.72, 0.36], "Zr102": [8.96, 6.59, 9.25], "Zr103": [1.26, 2.2, 6.86], "Zr104": [5.43, 6.49, 1.69], "Zr105": [4.16, 1.43, 4.74], "Zr106": [1.51, 10.52, 9.91], "Zr107": [8.81, 7.86, 1.89], "Zr108": [6.8, 3.1, 1.9], "Zr109": [1.06, 7.73, 7.9], "S110": [1.08, 8.46, 9.91]}}, "gap_in_hse06_ev": 5.54, "gap_in_r2scan_ev": 4.32, "levels": [{"charges": "+2/+1", "above_valence_edge_in_hse06_ev": 2.41, "below_conduction_edge_in_hse06_ev": 3.14, "above_valence_edge_in_r2scan_ev": 1.41}, {"charges": "+1/0", "above_valence_edge_in_hse06_ev": 1.45, "below_conduction_edge_in_hse06_ev": 4.1, "above_valence_edge_in_r2scan_ev": 0.67}, {"charges": "0/−1", "above_valence_edge_in_hse06_ev": 4.45, "below_conduction_edge_in_hse06_ev": 1.1, "above_valence_edge_in_r2scan_ev": 3.56, "notes_on_hse06": ["Here the spin changes on the atoms beside the S, and hardly on the S itself."]}, {"charges": "+2/0", "above_valence_edge_in_hse06_ev": 1.93, "below_conduction_edge_in_hse06_ev": 3.62, "above_valence_edge_in_r2scan_ev": 1.04}], "vertical_levels": [{"from_charge": "+2", "to_charge": "+1", "above_valence_edge_in_hse06_ev": 4.58, "below_conduction_edge_in_hse06_ev": 0.96}, {"from_charge": "+1", "to_charge": "+2", "above_valence_edge_in_hse06_ev": -0.05, "below_conduction_edge_in_hse06_ev": 5.6, "notes_on_hse06": ["Here it lies within the valence band."]}, {"from_charge": "+1", "to_charge": "0", "above_valence_edge_in_hse06_ev": 3.02, "below_conduction_edge_in_hse06_ev": 2.52}, {"from_charge": "0", "to_charge": "+1", "above_valence_edge_in_hse06_ev": 0.22, "below_conduction_edge_in_hse06_ev": 5.32}, {"from_charge": "0", "to_charge": "−1", "above_valence_edge_in_hse06_ev": 5.33, "below_conduction_edge_in_hse06_ev": 0.22}, {"from_charge": "−1", "to_charge": "0", "above_valence_edge_in_hse06_ev": 3.44, "below_conduction_edge_in_hse06_ev": 2.1}], "u_by_charge_in_hse06_ev": {"+1": -0.96, "0": 3.0}, "states_in_hse06": [{"charge": "+2", "unpaired_electrons": 0, "carriers": "on or beside the defect", "lowest_of_the_charges_tried_at_fermi_levels": "below 1.93 eV", "formation_energy_in_r2scan_ev": 1.26, "correction_included_in_hse06_ev": 0.66, "bonds_of_the_added_S": "O at 1.69, Zr at 2.71, Zr at 2.88 Å", "new_bonds_between_anions": ["O89–S110 at 1.69 Å"], "other_minima": [{"uncorrected_energy_over_this_in_hse06_ev": 0.11, "unpaired_electrons": 0}], "unpaired_electrons_tried_in_either_method": [0, 2], "starts": {"HSE06": 2, "r²SCAN": 16}, "largest_force_ev_per_angstrom": 0.032, "relaxed_positions_of_atoms_that_moved_over_0.15_angstrom": {"Al5": [4.47, 10.52, 9.76], "Al6": [6.09, 10.64, 2.13], "Al16": [0.96, 5.94, 2.43], "Al20": [0.91, 8.94, 2.79], "O21": [3.27, 10.57, 5.27], "O24": [4.2, 8.1, 1.89], "O27": [1.86, 5.58, 0.7], "O30": [1.07, 8.88, 4.51], "O33": [-0.05, 4.44, 2.48], "O34": [3.09, 9.4, 10.01], "O43": [3.43, 0.95, -0.24], "O50": [5.92, 9.56, 3.58], "O51": [10.43, 10.89, 8.5], "O55": [1.33, 1.84, 8.63], "O56": [4.37, 11.27, 2.81], "O59": [1.68, 7.6, 1.99], "O63": [10.35, 7.07, 3.21], "O66": [10.71, 9.09, 6.61], "O74": [0.73, 0.82, 0.5], "O75": [10.11, 9.55, 2.18], "O85": [2.17, 10.16, 2.49], "O89": [9.96, 8.3, 8.73], "Zr93": [1.42, 4.54, 9.49], "Zr98": [3.87, 9.35, 3.5], "Zr99": [9.82, 1.7, 9.33], "Zr100": [9.92, 7.77, 5.13], "Zr101": [2.85, 7.54, 0.35], "Zr102": [8.92, 6.48, 9.37], "Zr103": [1.18, 2.29, 6.67], "Zr106": [1.63, 10.9, 9.45], "Zr109": [1.15, 7.6, 7.76], "S110": [0.28, 8.63, 10.06]}}, {"charge": "+1", "unpaired_electrons": 1, "carriers": "on or beside the defect", "formation_energy_in_r2scan_ev": 2.68, "correction_included_in_hse06_ev": 0.21, "bonds_of_the_added_S": "Zr at 2.63, Zr at 2.65, Zr at 2.66 Å", "atoms_with_most_spin": [{"atom": "S110", "spin": 0.53}, {"atom": "O89", "spin": 0.32, "from_the_added_atom_angstrom": 2.3, "bonds": "Al at 1.92, Zr at 2.04, Zr at 2.13 Å"}], "other_minima": [{"uncorrected_energy_over_this_in_hse06_ev": 0.11, "unpaired_electrons": 1}], "unpaired_electrons_tried_in_either_method": [1], "starts": {"HSE06": 2, "r²SCAN": 19}, "largest_force_ev_per_angstrom": 0.03, "relaxed_positions_of_atoms_that_moved_over_0.15_angstrom": {"Al6": [6.09, 10.63, 2.15], "Al20": [0.92, 8.86, 2.78], "O21": [3.27, 10.56, 5.27], "O30": [1.07, 8.93, 4.5], "O34": [3.19, 9.41, 9.97], "O50": [5.92, 9.58, 3.61], "O51": [10.41, 10.83, 8.56], "O55": [1.35, 1.73, 8.58], "O56": [4.35, 11.24, 2.8], "O63": [10.47, 7.17, 3.12], "O66": [10.7, 9.15, 6.56], "O74": [0.74, 0.84, 0.49], "O75": [10.12, 9.57, 2.2], "O85": [2.14, 10.14, 2.45], "O87": [2.37, 9.37, 7.31], "O89": [9.79, 8.2, 8.48], "Zr98": [3.83, 9.29, 3.45], "Zr100": [9.95, 7.81, 5.12], "Zr103": [1.2, 2.29, 6.67], "Zr106": [1.65, 10.83, 9.47], "S110": [0.51, 8.6, 10.26]}}, {"charge": "0", "unpaired_electrons": 0, "lowest_of_the_charges_tried_at_fermi_levels": "above 1.93 eV and below 4.45 eV", "formation_energy_in_r2scan_ev": 3.35, "bonds_of_the_added_S": "Zr at 2.50, Zr at 2.58, Zr at 2.67, Zr at 3.19 Å", "unpaired_electrons_tried_in_either_method": [0], "starts": {"HSE06": 2, "r²SCAN": 12}, "largest_force_ev_per_angstrom": 0.036, "relaxed_positions_of_atoms_that_moved_over_0.15_angstrom": {"Al20": [0.93, 8.84, 2.74], "O21": [3.26, 10.55, 5.28], "O29": [8.91, 5.91, 5.34], "O30": [1.05, 8.95, 4.47], "O34": [3.26, 9.4, 9.94], "O50": [5.92, 9.54, 3.62], "O51": [10.37, 10.73, 8.61], "O55": [1.33, 1.6, 8.54], "O56": [4.35, 11.21, 2.8], "O58": [8.21, 7.99, 3.95], "O59": [2.19, 7.59, 2.43], "O63": [10.53, 7.19, 3.07], "O66": [10.68, 9.2, 6.53], "O74": [0.73, 0.85, 0.49], "O75": [10.11, 9.59, 2.24], "O85": [2.14, 10.15, 2.43], "O87": [2.33, 9.39, 7.33], "Zr100": [9.97, 7.82, 5.12], "Zr101": [2.91, 7.65, 0.46], "Zr103": [1.21, 2.28, 6.67], "Zr106": [1.64, 10.73, 9.5], "S110": [0.61, 8.54, 10.41]}}, {"charge": "−1", "unpaired_electrons": 1, "carriers": "on or beside the defect", "lowest_of_the_charges_tried_at_fermi_levels": "above 4.45 eV", "formation_energy_in_r2scan_ev": 6.91, "correction_included_in_hse06_ev": 0.0, "bonds_of_the_added_S": "Zr at 2.51, Zr at 2.57, Zr at 2.63, Zr at 3.09 Å", "atoms_with_most_spin": [{"atom": "Zr106", "spin": 0.38, "from_the_added_atom_angstrom": 2.6, "bonds": "O at 2.11, O at 2.12, O at 2.15, O at 2.16, O at 2.36, O at 2.51, S at 2.57 Å"}, {"atom": "Zr109", "spin": 0.35, "from_the_added_atom_angstrom": 2.6, "bonds": "O at 2.06, O at 2.18, O at 2.19, O at 2.19, O at 2.29, O at 2.30, S at 2.63 Å"}], "other_minima": [{"uncorrected_energy_over_this_in_hse06_ev": 0.34, "unpaired_electrons": 1}], "unpaired_electrons_tried_in_either_method": [1], "starts": {"HSE06": 2, "r²SCAN": 11}, "largest_force_ev_per_angstrom": 0.019, "relaxed_positions_of_atoms_that_moved_over_0.15_angstrom": {"Al20": [0.95, 8.83, 2.72], "O21": [3.27, 10.56, 5.23], "O29": [8.91, 5.9, 5.36], "O30": [1.07, 8.96, 4.46], "O50": [5.94, 9.5, 3.61], "O51": [10.32, 10.72, 8.61], "O52": [10.88, 1.52, 3.01], "O55": [1.3, 1.57, 8.54], "O56": [4.4, 11.19, 2.8], "O58": [8.25, 7.98, 3.96], "O59": [2.23, 7.59, 2.46], "O63": [10.56, 7.19, 3.08], "O66": [10.68, 9.24, 6.52], "O74": [0.67, 0.86, 0.48], "O75": [10.12, 9.6, 2.27], "O85": [2.16, 10.16, 2.41], "O86": [2.68, 2.31, 3.77], "O87": [2.37, 9.46, 7.3], "Zr91": [1.97, 1.21, 2.03], "Zr100": [10.01, 7.82, 5.14], "Zr101": [2.93, 7.62, 0.48], "Zr103": [1.2, 2.27, 6.71], "Zr106": [1.59, 10.58, 9.4], "S110": [0.59, 8.48, 10.49]}}]}